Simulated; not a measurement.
{"formula": "YInSe3", "space_group": "P3m1", "property": "effective masses", "method": {"name": "r²SCAN+rVV10 without spin–orbit coupling or phonons, as the bare bands' conductivity masses, averaged over each edge's carriers at 300 K", "program": "The DFT code and BoltzTraP2 26.3.1", "known_error": "In our tests against HSE06 with spin–orbit coupling, r²SCAN's mean masses were 8% off for the electrons of 12 semiconductors and 13% off for the holes of nine, which were mostly too light."}, "notes": ["A carrier's mass is the harmonic mean over directions.", "The distance to the next band is the least at one k-point, among the states within 0.1 eV of the edge.", "Spin–orbit coupling on its heavy atoms can change the masses markedly.", "Spin–orbit coupling splits a degenerate valence top, and can make the holes' density-of-states mass lighter."], "caution": "The crystal's structure or ground state is in some doubt; see the notes after the results.", "structure": {"cell": {"a": 4.145, "c": 9.659}, "sites": [["Y", "1a", 0, 0, 0], ["In", "1b", "1/3", "2/3", 0.4369], ["Se", "1a", 0, 0, 0.5527], ["Se", "1b", "1/3", "2/3", 0.1744], ["Se", "1c", "2/3", "1/3", 0.8544]], "relaxed_in": "r²SCAN+rVV10", "starting_structure": "a calculated one from the Alexandria database"}, "values": {"electron_mass_mₑ": 0.2, "electron_masses_by_direction_mₑ": {"in the ab plane": 0.2, "along c": 0.22}, "electron_density_of_states_mass_mₑ": 0.2, "effective_density_of_conduction_states_at_300_K_per_cm3": 2.2e+18, "conduction_bottom_at": "Γ", "distance_to_the_next_conduction_band_eV": 2.46, "hole_mass_mₑ": 1.0, "hole_masses_by_direction_mₑ": {"in the ab plane": 0.75, "along c": 4.2}, "hole_density_of_states_mass_mₑ": 1.9, "effective_density_of_valence_states_at_300_K_per_cm3": 6.8e+19, "valence_top_at": "Γ", "distance_to_the_next_valence_band_eV": 0.0}, "ground_state": {"method": "r²SCAN+rVV10", "program": "dft", "energy_above_hull_meV_per_atom": 29, "magnetic_order": "none"}, "notes_on_the_results": {"notes": ["Two bands meet at the valence top, to within 5 meV.", "The remaining notes are on the crystal's structure and ground state.", "At its size, the gap in r²SCAN+rVV10 is typically 20 to 40% too narrow, by our tests, and can be under half the real one."]}, "run_times": {"this_property": ["r²SCAN+rVV10 single point with band energies, 4 runs (5 atoms, 72 k-points): from 11 s (bands at 79 k-points) to 20 s (bands at 101 k-points) on 4 vCPUs (AMD EPYC), summing to 60 s.", "r²SCAN+rVV10 single point with band energies, 2 runs (5 atoms, 72 k-points, bands at 320 k-points): 9 to 11 s each on 16 vCPUs.", "BoltzTraP2, band interpolation and Boltzmann transport (5 atoms, 4 bands, 422 irreducible k-points): 38 s on 4 vCPUs (AMD EPYC).", "Together these used 12 vCPU-minutes."]}}